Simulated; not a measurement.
{"formula": "KScSeS", "space_group": "R3m", "property": "relaxed structure and formation energy", "method": {"name": "r²SCAN", "program": "dft", "known_error": "On compounds other than oxides and halides in our tests, it missed measured formation enthalpies by 0.06 eV per atom and volumes by 1.6% on average. Its competing phases and elements may have used any of our builds. Put on one zero, their energies agreed within 0.13 meV per atom in nine of ten, but about one magnetic run in fifty ended in another state."}, "notes": ["A learned potential took the relaxation's first steps, and DFT finished it. No distortion of lower symmetry was looked for, except any that an order of spins or orbitals brings, so the crystal may be unstable against one.", "The hull is built from a list of measured and predicted phases of these elements, in the same method. Most of those were relaxed by a learned potential and then loosely by DFT, which in a few left the potential's cell as it was.", "In our tests the cohesive energies of 22 transition metals missed by 0.4 eV per atom on average, and a compound carries its elements' errors in proportion.", "Our list of phases has no other structure of this formula, so none was compared.", "The gap in r²SCAN is typically 20 to 30% too narrow, by our tests."], "structure": {"cell": {"a": 3.908, "c": 22.232}, "sites": [["K", "3a", 0, 0, 0], ["Sc", "3a", 0, 0, 0.4939], ["Se", "3a", 0, 0, 0.2291], ["S", "3a", 0, 0, 0.7661]], "relaxed_in": "r²SCAN", "before_relaxation": {"source": "a calculated one from the Open Quantum Materials Database", "space_group": "R3m", "cell": {"a": 3.918, "c": 22.334}, "sites": [["K", "3a", 0, 0, 0], ["Sc", "3a", 0, 0, 0.4935], ["Se", "3a", 0, 0, 0.2289], ["S", "3a", 0, 0, 0.766]]}}, "values": {"formation_energy_eV_per_atom": -1.951, "energy_above_hull_meV_per_atom": 6, "cohesive_energy_eV_per_atom": 4.54, "band_gap_eV": 1.84, "gap_is_direct": false, "least_direct_gap_eV": 2.49, "density_g_per_cm3": 3.3, "volume_Å3_per_atom": 24.51, "magnetic_order": "none", "dimensions_of_bonding": 3, "is_polar": true, "nearest_neighbours_Å": {"Sc–S": 2.63, "Sc–Se": 2.72, "K–S": 3.16}, "neighbours": {"K": "3 S at 3.16 Å and 3 Se at 3.23 Å [KS₃Se₃ octahedron, angles 74 to 105°]", "Sc": "3 S at 2.63 Å and 3 Se at 2.72 Å [ScS₃Se₃ octahedron, angles 86 to 96°]", "Se": "3 Sc at 2.72 Å and 3 K at 3.23 Å", "S": "3 Sc at 2.63 Å and 3 K at 3.16 Å"}, "shortest_distances_of_other_pairs_Å": {"K–K": 3.91, "Sc–Sc": 3.91}, "lowest_mixture_of_other_formulas": [{"formula": "KScS2", "space_group": "R-3m", "share_of_atoms": 0.5, "formation_energy_eV_per_atom": -2.033}, {"formula": "KScSe2", "space_group": "R-3m", "share_of_atoms": 0.5, "formation_energy_eV_per_atom": -1.881, "structure_is_by_analogy": true}], "energy_above_that_mixture_meV_per_atom": 6}, "notes_on_the_results": {"notes": ["Through its 3 Se and 3 S, Sc shares edges with 6 Sc. That count leaves out K.", "The formation energy is relative to bcc K, hcp Sc (ferromagnetic in r²SCAN, unlike the real metal; the moments lower that metal by about 40 meV per Sc atom), trigonal Se and orthorhombic S₈.", "No moments survive from a start with parallel spins.", "The band gap is indirect, from Γ to the zone-boundary point k = (0, 0.5, 1). The least direct gap lies at Γ. Here k is in the reciprocal axes of the conventional cell."]}, "run_times": {"relaxation_and_ground_state": ["The learned potential PET-MAD, first guess at the structure, which DFT may not use (4 atoms): 18 s on 4 vCPUs (AMD EPYC).", "r²SCAN single point, 2 runs (4 atoms): 10 s (400 k-points) and 14 s (100 k-points, spin-polarised) on 4 vCPUs (Intel Xeon).", "r²SCAN relaxation (4 atoms, 100 k-points, 4 steps): 11 s on 4 vCPUs (Intel Xeon).", "r²SCAN single point with band energies, 2 runs (4 atoms, 100 k-points): 12 s (bands at 26 k-points) and 16 s (bands at 80 k-points) on 4 vCPUs (Intel Xeon).", "Together these used 5.4 vCPU-minutes."]}}